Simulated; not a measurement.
{"material": "HfO2 with Nd on 6.25% of the cation sites and compensating vacancies on 1.56% of the O sites, stress-free", "series": ["HfO2 with 2 X on cation sites and 1 anion vacancy, in a cell of 32 formula units, stress-free: the element X changes", "Fluorite oxides with 2 Nd on cation sites and 1 anion vacancy, in a cell of 32 formula units, stress-free: the host changes", "HfO2 with 2n Nd on cation sites and n anion vacancies, in a cell of 32 formula units, stress-free: the number n changes"], "method": "Plane-wave PAW DFT in our DFT code, with static nuclei, in a neutral periodic cell of 32 formula units, Hf30Nd2O63. Structures were searched with the learned potential PET-MAD, which also proposed the steps, and relaxed on r²SCAN+rVV10's forces at the k-point (¼, ¼, ¼). Values in r²SCAN, PBEsol and LDA are each relaxed again in that functional, on its own lattice, and HSE06's are single points on the r²SCAN+rVV10 structures. Energies, gaps and charges are taken on four k-points that include Γ, after a search for lower electronic states, which also tries spin in the main method, and in the others if the gap is narrow. A gap is between the last filled and the first empty level there, a defect's included. The smooth cutoff is centred at 570 eV, or 510 eV in HSE06. The cell's edges are free and its angles held, but for the monoclinic phase's own. The polar phase's long axis is a, its polar and spacer layers alternate along b, and its polar axis is c. Space groups are those of the pure oxides. Each phase was tested for a plateau by relaxing its atoms further, towards 0.001 eV/Å, and then its cell if they moved, and any fall of over 0.5 meV per formula unit was kept. The cations are in one fixed quasi-random arrangement. The 4f shell of Nd is held in the core. Coordinations are Hoppe's effective ones, with their weighted bond lengths. PET-MAD tried each compensating vacancy or guest anion on each site in turn, separately in each stress-free phase. The search for the tetragonal phase leans against forms in which Hf and Zr lose their eighth bond, and of two searches for a sevenfold phase, one that keeps it whole is preferred to one that half collapses. Two cells' levels are lined up by the mean electrostatic potential at their O atoms. There is no vibrational, surface or interface energy.", "known_errors": ["The checks against measurements give mean differences, for r²SCAN+rVV10 unless another method is named. Our marks were set beforehand. A value's is in brackets, and changes between compositions or stresses have to be within 50% of their size, with 80% going the right way.", "The polar phase's lattice constants, against measured ones of HfO2 with Ce, Y or Zr and of ZrO2: 0.6% off on 16 values (mark 1%). This met our marks.", "The HSE06 gap, against a film of Hf0.5Zr0.5O2: 6% too high on 1 value (mark 10%). This met our marks.", "The tetragonal phase's energy over the monoclinic's at 0 K, against the heats of that change in hot HfO2 and ZrO2: 28% too high on 2 values (mark 30%); the change is 98% off. This missed our marks.", "Whether the dopants with which one lab found a high remanent polarisation (Y, La, Sr, Ba, Nd, Sm and Er) favour polar over monoclinic HfO2, at 6.25%, more than those with a low one (Al, Ga, In, Mg, Co and Ni): 42 of 42 pairs go the right way. This met our marks. The order within either group wasn't tested.", "Which way HfO2's phases move with more Y, Sr, Ba, Mg or Ce, against experiment: 5 of 6 go the right way. This met our marks. The wrong one is Mg's.", "Other dopants weren't checked, nor the effects of vacancies or strain.", "VASP's r²SCAN+rVV10 differs by 6% on 23 energies (of 36 meV per formula unit on average).", "In undoped crystals, on 33 energies (of 47 meV per formula unit on average), the differences from the RPA are 6% for r²SCAN+rVV10, 33% for r²SCAN, 13% for PBEsol, 35% for LDA and 50% for HSE06.", "A doped cell's stress-free phases are searched twice, the second time harder. So a lower form may remain.", "Another quasi-random arrangement of the dopants changed 84 energies between phases by 24% on average, and 28 meV per formula unit at most."], "doubts": ["Some of these results are doubtful; see the notes after them."], "energy_over_the_polar_phase_meV_per_formula_unit": {"monoclinic (P2₁/c)": {"r²SCAN+rVV10": -21.0, "r²SCAN": -37.2, "PBEsol": -37.8, "LDA": -26.2, "HSE06": -45.6, "methods_agree_on_the_sign": "yes"}, "antipolar orthorhombic (Pbca)": {"r²SCAN+rVV10": -12.7, "r²SCAN": -10.6, "PBEsol": -10.1, "LDA": -9.6, "HSE06": -9.2, "methods_agree_on_the_sign": "yes"}, "tetragonal (P4₂/nmc)": {"r²SCAN+rVV10": 31.6, "r²SCAN": 33.4, "PBEsol": 27.3, "LDA": 20.4, "HSE06": 27.3, "methods_agree_on_the_sign": "yes"}, "non-polar orthorhombic (Pbcn)": {"r²SCAN+rVV10": 81.7, "r²SCAN": 41.9, "PBEsol": 78.2, "HSE06": 23.2, "methods_agree_on_the_sign": "yes among these, but there is no value in LDA"}}, "lowest_of_these": {"r²SCAN+rVV10": "monoclinic", "r²SCAN": "monoclinic", "PBEsol": "monoclinic", "LDA": "monoclinic", "HSE06": "monoclinic"}, "r²SCAN+rVV10_over_the_polar_phase_in_two_other_quasi_random_arrangements_searched_once_meV_per_formula_unit": [{"monoclinic": -27.6, "antipolar": -24.9, "tetragonal": 24.4, "Pbcn": 64.1}, {"monoclinic": -26.2, "antipolar": -16.8, "tetragonal": 24.6, "Pbcn": 74.1}], "changes": {"from": "HfO2, stress-free", "the monoclinic (P2₁/c) phase's energy over the polar phase's, in meV per formula unit": {"r²SCAN+rVV10": 23.2, "r²SCAN": 24.5, "PBEsol": 23.0, "LDA": 23.4, "HSE06": 23.7, "methods_agree_on_the_sign": "yes"}, "the antipolar orthorhombic (Pbca) phase's energy over the polar phase's, in meV per formula unit": {"r²SCAN+rVV10": 7.1, "r²SCAN": 5.4, "PBEsol": 6.6, "LDA": 9.0, "HSE06": 4.2, "methods_agree_on_the_sign": "yes"}, "the tetragonal (P4₂/nmc) phase's energy over the polar phase's, in meV per formula unit": {"r²SCAN+rVV10": -49.7, "r²SCAN": -49.3, "PBEsol": -48.0, "LDA": -47.9, "HSE06": -49.9, "methods_agree_on_the_sign": "yes"}, "the non-polar orthorhombic (Pbcn) phase's energy over the polar phase's, in meV per formula unit": {"r²SCAN+rVV10": 15.8, "r²SCAN": 21.5, "PBEsol": 15.6, "HSE06": 27.3, "methods_agree_on_the_sign": "yes among these, but there is no value in LDA"}, "the polar phase's gap, in eV": {"r²SCAN+rVV10": -1.12, "r²SCAN": -1.06, "PBEsol": -0.96, "LDA": -0.99, "HSE06": -1.2, "methods_agree_on_the_sign": "yes"}, "the polar phase's last filled and first empty levels, in eV": {"HSE06": [0.01, -1.19]}}, "phases": {"polar orthorhombic (Pca2₁)": {"search": "PET-MAD relaxed 91 starts, of which 91 kept this phase, and r²SCAN+rVV10 refined 12.", "r²SCAN+rVV10": {"a_b_c_A": [5.258, 5.041, 5.082], "volume_per_cation_site_A3": 33.68, "by_element": {"Nd": {"coordination": 6.5, "bond_A": 2.344, "bader_charge_e": 2.2}, "Hf": {"coordination": 6.6, "bond_A": 2.129, "bader_charge_e": 2.73}, "O": {"coordination": 3.3, "bond_A": 2.134, "bader_charge_e": -1.37}}, "mean_anion_shifts_from_fluorite_A": {"tetragonal_along_a": 0.348, "polar_along_c": 0.276, "antipolar_along_c": 0.277}, "rms_shift_from_the_pure_phase_A": 0.12}, "r²SCAN": {"a_b_c_A": [5.275, 5.054, 5.098]}, "PBEsol": {"a_b_c_A": [5.254, 5.041, 5.08]}, "LDA": {"a_b_c_A": [5.206, 5.0, 5.035]}, "gap_eV": {"r²SCAN+rVV10": 3.86, "r²SCAN": 3.92, "PBEsol": 3.42, "LDA": 3.38, "HSE06": 4.94}, "lowest_sites_found": [{"what": "anion vacancy", "bonded_sites": ["Hf", "Hf", "Nd"], "nearest_dopant_A": 2.0}]}, "monoclinic (P2₁/c)": {"search": "PET-MAD relaxed 91 starts, of which 91 kept this phase, and r²SCAN+rVV10 refined 17.", "r²SCAN+rVV10": {"a_b_c_A": [5.271, 5.112, 5.219], "angles_deg": [90.0, 90.0, 98.9], "volume_per_cation_site_A3": 34.74, "by_element": {"Nd": {"coordination": 6.2, "bond_A": 2.315, "bader_charge_e": 2.19}, "Hf": {"coordination": 6.6, "bond_A": 2.126, "bader_charge_e": 2.72}, "O": {"coordination": 3.4, "bond_A": 2.133, "bader_charge_e": -1.36}}}, "r²SCAN": {"a_b_c_A": [5.311, 5.139, 5.218], "angles_deg": [90.0, 90.0, 99.1]}, "PBEsol": {"a_b_c_A": [5.287, 5.122, 5.211], "angles_deg": [90.0, 90.0, 99.3]}, "LDA": {"a_b_c_A": [5.228, 5.072, 5.175], "angles_deg": [90.0, 90.0, 99.2]}, "gap_eV": {"r²SCAN+rVV10": 3.99, "r²SCAN": 4.02, "PBEsol": 3.52, "LDA": 3.47, "HSE06": 5.05}, "last_filled_and_first_empty_levels'_shifts_from_the_polar_phase_eV": {"HSE06": [0.0, 0.12]}, "lowest_sites_found": [{"what": "anion vacancy", "bonded_sites": ["Hf", "Hf", "Nd"], "nearest_dopant_A": 2.1}]}, "antipolar orthorhombic (Pbca)": {"search": "PET-MAD relaxed 91 starts, of which 91 kept this phase, and r²SCAN+rVV10 refined 6.", "r²SCAN+rVV10": {"a_b_c_A": [5.244, 5.034, 5.084], "volume_per_cation_site_A3": 33.56, "by_element": {"Nd": {"coordination": 7.0, "bond_A": 2.364, "bader_charge_e": 2.21}, "Hf": {"coordination": 6.6, "bond_A": 2.128, "bader_charge_e": 2.73}, "O": {"coordination": 3.4, "bond_A": 2.133, "bader_charge_e": -1.37}}}, "r²SCAN": {"a_b_c_A": [5.255, 5.051, 5.1]}, "PBEsol": {"a_b_c_A": [5.24, 5.035, 5.082]}, "LDA": {"a_b_c_A": [5.198, 4.992, 5.037]}, "gap_eV": {"r²SCAN+rVV10": 4.55, "r²SCAN": 4.61, "PBEsol": 4.04, "LDA": 4.0, "HSE06": 5.68}, "last_filled_and_first_empty_levels'_shifts_from_the_polar_phase_eV": {"HSE06": [-0.09, 0.64]}, "lowest_sites_found": [{"what": "anion vacancy", "bonded_sites": ["Hf", "Hf", "Hf", "Hf"], "nearest_dopant_A": 4.1}]}, "tetragonal (P4₂/nmc)": {"search": "PET-MAD relaxed 147 starts, of which 123 kept this phase, and r²SCAN+rVV10 refined 18.", "r²SCAN+rVV10": {"a_b_c_A": [5.147, 5.103, 5.108], "volume_per_cation_site_A3": 33.53, "by_element": {"Nd": {"coordination": 7.7, "bond_A": 2.402, "bader_charge_e": 2.22}, "Hf": {"coordination": 6.7, "bond_A": 2.135, "bader_charge_e": 2.73}, "O": {"coordination": 3.4, "bond_A": 2.145, "bader_charge_e": -1.37}}, "rms_shift_from_the_pure_phase_A": 0.3, "share_of_Hf_and_Zr_with_eight_bonds_of_those_that_vacancies_allow": 0.5}, "r²SCAN": {"a_b_c_A": [5.165, 5.116, 5.121]}, "PBEsol": {"a_b_c_A": [5.142, 5.099, 5.103]}, "LDA": {"a_b_c_A": [5.091, 5.055, 5.058]}, "gap_eV": {"r²SCAN+rVV10": 4.74, "r²SCAN": 4.79, "PBEsol": 4.24, "LDA": 4.23, "HSE06": 5.9}, "last_filled_and_first_empty_levels'_shifts_from_the_polar_phase_eV": {"HSE06": [-0.02, 0.93]}, "lowest_sites_found": [{"what": "anion vacancy", "bonded_sites": ["Hf", "Hf", "Hf", "Hf"], "nearest_dopant_A": 4.2}]}, "non-polar orthorhombic (Pbcn)": {"search": "PET-MAD relaxed 91 starts, of which 91 kept this phase, and r²SCAN+rVV10 refined 5.", "r²SCAN+rVV10": {"a_b_c_A": [5.649, 4.968, 5.208], "volume_per_cation_site_A3": 36.54, "by_element": {"Nd": {"coordination": 5.9, "bond_A": 2.335, "bader_charge_e": 2.22}, "Hf": {"coordination": 5.7, "bond_A": 2.079, "bader_charge_e": 2.73}, "O": {"coordination": 2.8, "bond_A": 2.085, "bader_charge_e": -1.37}}}, "r²SCAN": {"a_b_c_A": [5.711, 4.959, 5.237]}, "PBEsol": {"a_b_c_A": [5.652, 4.97, 5.204]}, "gap_eV": {"r²SCAN+rVV10": 3.83, "r²SCAN": 3.85, "PBEsol": 3.48, "HSE06": 4.91}, "last_filled_and_first_empty_levels'_shifts_from_the_polar_phase_eV": {"HSE06": [-0.25, -0.28]}, "lowest_sites_found": [{"what": "anion vacancy", "bonded_sites": ["Hf", "Hf", "Nd"], "nearest_dopant_A": 2.0}]}}, "r²SCAN+rVV10_structure_of_the_polar_phase": {"cell_A": [[10.516, 0.0, 0.0], [0.0, 10.081, 0.0], [0.0, 0.0, 10.165]], "fractional_positions": {"Nd": "0.0086 0.0018 0.0045; 0.2429 0.4983 0.2504", "Hf": "0.0156 0.0092 0.4992; 0.9796 0.2468 0.2539; 0.9803 0.2430 0.7515; 0.0136 0.5110 0.0003; 0.0161 0.5101 0.5027; 0.9861 0.7403 0.2512; 0.9823 0.7374 0.7465; 0.2352 0.0150 0.2562; 0.2325 0.0048 0.7452; 0.2612 0.2319 0.9816; 0.2642 0.2390 0.5057; 0.2330 0.5097 0.7505; 0.2674 0.7427 0.9981; 0.2661 0.7443 0.5009; 0.5164 0.0086 0.0019; 0.5179 0.0067 0.5032; 0.5021 0.2361 0.2589; 0.4850 0.2416 0.7520; 0.5143 0.5113 0.9950; 0.5134 0.5130 0.4961; 0.4849 0.7475 0.2488; 0.4833 0.7417 0.7491; 0.7396 0.0084 0.2499; 0.7331 0.0082 0.7511; 0.7636 0.2458 0.0011; 0.7671 0.2425 0.5032; 0.7317 0.5141 0.2502; 0.7307 0.5088 0.7465; 0.7661 0.7373 0.9951; 0.7662 0.7431 0.4998", "O": "0.1461 0.1618 0.1325; 0.1162 0.1504 0.3771; 0.1306 0.1437 0.6236; 0.1236 0.1521 0.8658; 0.0528 0.4126 0.1808; 0.1758 0.4061 0.4515; 0.0625 0.4141 0.6912; 0.1896 0.4150 0.9493; 0.1266 0.6594 0.1197; 0.1164 0.6468 0.3782; 0.1342 0.6443 0.6245; 0.1163 0.6403 0.8714; 0.0717 0.9155 0.2096; 0.1898 0.9190 0.4406; 0.0647 0.9085 0.6801; 0.1931 0.9049 0.9186; 0.3862 0.1398 0.1254; 0.3726 0.1105 0.3757; 0.3854 0.1075 0.6246; 0.3687 0.0983 0.8724; 0.4154 0.3543 0.4062; 0.3139 0.3365 0.6854; 0.4282 0.3422 0.9289; 0.3905 0.6186 0.1187; 0.3739 0.6203 0.3796; 0.3809 0.6029 0.6256; 0.3666 0.6066 0.8726; 0.3224 0.8556 0.1720; 0.4331 0.8477 0.4270; 0.3199 0.8396 0.6772; 0.4398 0.8394 0.9281; 0.6366 0.1441 0.1280; 0.6217 0.1427 0.3808; 0.6346 0.1451 0.6286; 0.6115 0.1447 0.8790; 0.5451 0.4112 0.1753; 0.6727 0.4049 0.4234; 0.5631 0.4078 0.6730; 0.6779 0.4095 0.9255; 0.6338 0.6444 0.1241; 0.6168 0.6472 0.3737; 0.6303 0.6441 0.6218; 0.6174 0.6456 0.8716; 0.5692 0.9156 0.1818; 0.6844 0.9094 0.4283; 0.5666 0.9096 0.6792; 0.6840 0.9127 0.9322; 0.8762 0.1202 0.1353; 0.8668 0.1058 0.3800; 0.8836 0.1056 0.6257; 0.8556 0.1163 0.8704; 0.8055 0.3468 0.1811; 0.9275 0.3439 0.4317; 0.8150 0.3421 0.6784; 0.9344 0.3385 0.9341; 0.8800 0.6080 0.1232; 0.8647 0.6063 0.3726; 0.8799 0.6048 0.6228; 0.8638 0.5940 0.8719; 0.8253 0.8481 0.1694; 0.9334 0.8385 0.4331; 0.8139 0.8399 0.6782; 0.9267 0.8214 0.9181"}}, "notes_on_the_results": {"doubts": ["The cell that is listed as tetragonal is so only on average. It has distorted with the cell's own period, and only 50% of the Hf and Zr that could have eight bonds keep them. An undistorted tetragonal phase would lie higher.", "In LDA, the Pbcn phase relaxed to a structure nearer to the polar phase. It ended 0.11 Å rms from the pure polar phase, with 0 atoms over 0.7 Å from its sites, and 6% of the way to another variant of it."]}, "run_times": ["one phase's search with PET-MAD, and its r²SCAN+rVV10 relaxations in our DFT code, 15 runs (95 atoms): 506 to 2,041 s each on 4 vCPUs (AMD EPYC).", "one phase's search with PET-MAD, and its r²SCAN+rVV10 relaxations in our DFT code, 5 runs (95 atoms): 672 to 2,782 s each on 8 vCPUs (AMD EPYC, Intel Xeon).", "tighter r²SCAN+rVV10 relaxations of the phases in our DFT code, 15 runs (95 atoms): 65 to 151 s each on 8 vCPUs (AMD EPYC, Intel Xeon).", "r²SCAN+rVV10 single points in our DFT code, with a search for lower electronic states and Bader charges (95 atoms): 744 s on 16 vCPUs (AMD EPYC).", "the phases, bands and saddle relaxed again in r²SCAN, in our DFT code, with steps from PET-MAD (95 atoms): 2,145 s on 8 vCPUs (AMD EPYC).", "tighter r²SCAN relaxations of the phases in our DFT code (95 atoms): 354 s on 8 vCPUs (AMD EPYC).", "r²SCAN single points in our DFT code, with a search for lower electronic states (95 atoms): 488 s on 16 vCPUs (AMD EPYC).", "the phases, bands and saddle relaxed again in PBEsol, in our DFT code, with steps from PET-MAD (95 atoms): 1,367 s on 8 vCPUs (AMD EPYC).", "tighter PBEsol relaxations of the phases in our DFT code (95 atoms): 266 s on 8 vCPUs (AMD EPYC).", "PBEsol single points in our DFT code, with a search for lower electronic states (95 atoms): 323 s on 16 vCPUs (AMD EPYC).", "the phases, bands and saddle relaxed again in LDA, in our DFT code, with steps from PET-MAD (95 atoms): 2,325 s on 8 vCPUs (AMD EPYC).", "tighter LDA relaxations of the phases in our DFT code (95 atoms): 328 s on 8 vCPUs (Intel Xeon).", "LDA single points in our DFT code, with a search for lower electronic states (95 atoms): 233 s on 16 vCPUs (AMD EPYC).", "HSE06 single points in our DFT code, with a search for lower electronic states (95 atoms): 89 s on one H200.", "r²SCAN+rVV10 single points in our DFT code, with a search for lower electronic states, 3 runs (95 atoms): 136 to 380 s each on 16 vCPUs (AMD EPYC, Intel Xeon).", "HSE06 single points in our DFT code, with a search for lower electronic states (95 atoms): 101 s on one H100."]}